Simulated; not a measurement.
{"formula": "Rb2SiS3", "space_group": "C2/m", "property": "Seebeck coefficient against doping and temperature", "of": {"carriers": "electrons"}, "method": {"name": "Boltzmann equation at a constant relaxation time, on HSE06's bands with spin–orbit coupling, as our own script fitted them to its levels and r²SCAN's", "program": "The DFT code and BoltzTraP2 26.3.1", "known_error": "In our only tests with gaps over 1 eV in r²SCAN, on three oxides and TiCoSb, whose gaps reach 2.2 eV, it fell short of all 14 measured coefficients, typically by a third."}, "notes": ["BoltzTraP2 interpolated the bands from 122 k-points that symmetry leaves distinct, and misses further points near the edges by about 2 meV.", "Each mass is that of one parabolic band with as many electrons and the same conductivity or Seebeck coefficient.", "The values without an axis are for grains of all orientations side by side. In so low a symmetry the axes are the conductivity's principal ones, which are found anew at each doping and temperature.", "While one sign of carrier conducts, the coefficient depends on how the relaxation time changes with energy, and not on its length. The second set of values has scattering in proportion to the density of states, which in doped crystals missed measurements by more, nearly always falling short, and sometimes had the wrong sign.", "The highest power factor is sought among the dopings of 10¹⁷ to 10²¹ per cm³ that give the coefficient the carriers' own sign, and leave the Fermi level within 0.5 eV of the gap.", "Doping only moves the Fermi level in the static crystal's bands, which is crude at 10²¹ per cm³. Phonon drag and polarons are left out, and whether the crystal can be so doped or so heated isn't calculated.", "The remaining notes are on the crystal's structure and ground state.", "The gap in r²SCAN+rVV10 is typically 20 to 30% too narrow, by our tests."], "values": {"net_doping_per_cm3": [1e+18, 1e+19, 1e+20, 1e+21], "seebeck_coefficient_microvolt_per_K": {"300 K": [-505, -309, -131, -32], "600 K": [-594, -397, -207, -59], "900 K": [-645, -447, -252, -81]}, "seebeck_coefficient_with_scattering_by_density_of_states_microvolt_per_K": {"300 K": [-457, -262, -93, -17], "600 K": [-542, -344, -156, -29], "900 K": [-591, -393, -200, -47]}, "seebeck_coefficient_by_axis_microvolt_per_K": {"best conducting": {"300 K": [-502, -305, -127, -41], "600 K": [-588, -390, -199, -77], "900 K": [-662, -464, -271, -102]}, "second": {"300 K": [-509, -312, -136, -27], "600 K": [-605, -408, -219, -46], "900 K": [-633, -435, -240, -60]}, "third": {"300 K": [-509, -312, -130, 2], "600 K": [-583, -385, -190, -11], "900 K": [-618, -420, -222, -38]}}, "conductivity_over_relaxation_time_1e18_per_ohm_m_s": {"300 K": [0.029, 0.29, 2.9, 22], "600 K": [0.028, 0.27, 2.7, 21], "900 K": [0.025, 0.25, 2.4, 19]}, "conductivity_over_relaxation_time_by_axis_1e18_per_ohm_m_s": {"best conducting": {"300 K": [0.043, 0.42, 4.0, 33], "600 K": [0.038, 0.38, 3.7, 33], "900 K": [0.034, 0.34, 3.4, 31]}, "second": {"300 K": [0.035, 0.35, 3.5, 28], "600 K": [0.035, 0.35, 3.5, 25], "900 K": [0.033, 0.33, 3.2, 22]}, "third": {"300 K": [0.01, 0.1, 1.0, 4.7], "600 K": [0.0096, 0.095, 0.91, 4.3], "900 K": [0.008, 0.079, 0.75, 3.9]}}, "fermi_level_above_the_conduction_band_bottom_eV": {"300 K": [-0.09, -0.02, 0.06, 0.29], "600 K": [-0.23, -0.11, 0.03, 0.28], "900 K": [-0.4, -0.22, -0.03, 0.26]}, "conductivity_mass_in_electron_masses": {"300 K": [0.96, 0.96, 0.98, 1.3], "600 K": [1.0, 1.0, 1.1, 1.4], "900 K": [1.1, 1.1, 1.2, 1.5]}, "seebeck_mass_in_electron_masses": {"300 K": [1.1, 1.1, 1.1, 1.1], "600 K": [1.1, 1.1, 1.1, 1.0], "900 K": [1.1, 1.1, 1.1, 0.95]}, "highest_power_factor_over_relaxation_time_1e10_W_per_m_K2_s": {"300 K": 4.9, "600 K": 13, "900 K": 19}, "doping_at_that_power_factor_per_cm3": {"300 K": 9e+19, "600 K": 2e+20, "900 K": 3e+20}, "seebeck_coefficient_at_that_power_factor_microvolt_per_K": {"300 K": -138, "600 K": -145, "900 K": -162}, "gap_of_these_bands_eV": 3.91}, "structure": {"cell": {"a": 13.145, "b": 6.821, "c": 9.48, "beta": 124.97}, "sites": [["Rb", "4i", 0.0809, 0, 0.3615], ["Rb", "4i", 0.303, 0, 0.1868], ["Si", "4i", 0.3844, 0, 0.8207], ["S", "4g", 0, 0.2627, 0], ["S", "4i", 0.2106, 0, 0.7773], ["S", "4i", 0.389, 0, 0.6059]], "relaxed_in": "r²SCAN+rVV10", "starting_structure": "a measured one from the Crystallography Open Database"}, "ground_state": {"method": "r²SCAN+rVV10", "program": "dft", "energy_above_hull_meV_per_atom": 0, "magnetic_order": "none"}, "notes_on_the_results": {"notes": ["The bands are r²SCAN's, corrected by a fit to HSE06's own levels at 43 k-points. Near the edges the fit misses a point that is left out of it by about 2 meV, on average.", "The bands have a gap of 3.91 eV, against a gap of 3.25 eV in r²SCAN with spin–orbit coupling.", "Within 0.3 eV of their bottom, the conduction bands have minima at the zone-boundary point k = (1, 0, −0.5) (one valley). Here k is in the reciprocal axes of the conventional cell. Valleys with a barrier of under 15 meV between them count as one."]}, "run_times": {"this_property": ["r²SCAN single point, 2 runs (12 atoms): 17 s (36 k-points) and 31 s (120 k-points) on 4 vCPUs (Intel Xeon).", "r²SCAN single point with band energies, 2 runs (12 atoms, 36 k-points): 11 s (bands at 11 k-points) and 15 s (bands at 69 k-points) on 16 vCPUs (Intel Xeon).", "r²SCAN+SOC single point with band energies, 6 runs (12 atoms, 36 k-points): from 6 s (bands at 9 k-points) to 48 s (bands at 103 k-points) on 16 vCPUs (AMD EPYC), summing to 96 s.", "Gaussian-process model of a hybrid's correction to the bands, 3 runs: 1 to 2 s each on 4 vCPUs (AMD EPYC), summing to 4 s.", "HSE06+SOC single point with band energies, 2 runs (12 atoms, 16 k-points, light settings): 92 s (bands at 16 k-points) and 93 s (bands at 20 k-points) on 16 vCPUs (AMD EPYC).", "BoltzTraP2, band interpolation and Boltzmann transport (12 atoms, 11 bands, 122 irreducible k-points): 6 s on 4 vCPUs (AMD EPYC).", "BoltzTraP2, band interpolation and search for valleys (12 atoms, 11 bands, 122 irreducible k-points): 3 s on 4 vCPUs (AMD EPYC).", "Together these used 86 vCPU-minutes."]}}